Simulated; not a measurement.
{"formula": "Pt2PdAl", "space_group": "Fmmm", "property": "surface energy and work function", "of": {"face": "(0 0 1)", "terminations": ["PtAl, with PtPd at 1.99 Å beneath it as cut", "PtPd, with PtAl at 1.99 Å beneath it as cut"]}, "method": {"name": "r²SCAN on a slab", "program": "dft", "known_error": "In our r²SCAN tests, work functions were 0.2 eV too low on average and up to 0.7 (37 faces of 16 crystals), and five elements' mean surface energies within 21% of measurement; compounds' are untested."}, "notes": ["The surface stress is rough: in our test on one face of a metal, it went from 0.8 to 1.9 N/m with the mesh and the thickness.", "The cut breaks 13.6 Pd–Al (2.53 to 3.02 Å), 13.6 Pt–Al (2.52 to 3.04 Å), 13.6 Pt–Pd (2.79 Å) and 13.6 Pt–Pt (2.78 Å) bonds per nm², for the two new faces together.", "The slab's two sides differ, so its energy and stress are their means, and any pair of numbers is in the order of the terminations.", "The slab is bare and stoichiometric. A learned potential (PET-OMat) chose its cut and starting positions, from which r²SCAN relaxed it, with its middle held. A reconstruction may have been missed, and no other thickness was tried.", "The values leave out spin–orbit coupling."], "values": {"mean_surface_energy_J_per_m2": 1.96, "work_function_eV": [4.97, 4.94], "mean_tensile_surface_stress_averaged_over_directions_N_per_m": 2.4, "outer_atoms_move_out_from_slab_middle_A": [{"Al": -0.18, "Pt": -0.03}, {"Pt": -0.07, "Pd": 0.01}]}, "structure": {"cell": {"a": 7.648, "b": 7.71, "c": 7.958}, "sites": [["Pt", "8f", 0.25, 0.25, 0.25], ["Pt", "8h", 0, 0.2044, 0], ["Pd", "8g", 0.2987, 0, 0], ["Al", "8i", 0, 0, 0.2477]], "relaxed_in": "r²SCAN", "starting_structure": "a calculated one from the Alexandria database", "slab": {"atoms": 24, "thickness_A": 11.9, "surface_cell": {"a": 5.43, "b": 5.43, "gamma": 90.5}}}, "ground_state": {"method": "r²SCAN", "program": "dft", "energy_above_hull_meV_per_atom": 3, "magnetic_order": "none"}, "notes_on_the_results": {"notes": ["Another cut of this face gives 2.15 J/m²."]}, "run_times": {"this_property": ["The learned potential PET-OMat, first guess at the structure, which DFT may not use (8 atoms): 9 s on 4 vCPUs (AMD EPYC).", "The learned potential PET-OMat, screening and relaxations of candidate slabs, 3 runs (at most 112 atoms): from 26 s (1 face) to 3.5 min (12 faces) on 16 vCPUs, summing to 4.8 min.", "r²SCAN relaxation in a fixed cell, 6 runs (24 atoms, 49 k-points, cell with vacuum): from 35 s (4 steps) to 80 s (5 steps) on 16 vCPUs (Intel Xeon), summing to 5.8 min.", "r²SCAN single point, 9 runs: from 21 s (8 atoms, 1,700 k-points) to 65 s (24 atoms, 100 k-points, cell with vacuum) on 16 vCPUs (Intel Xeon), summing to 6.6 min.", "Together these used 4.6 vCPU-hours.", "These runs were for 6 cuts of its faces together."]}}